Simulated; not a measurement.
{"formula": "Na5Er4Si4O16F", "space_group": "I-4", "property": "infrared spectrum", "method": {"name": "r²SCAN, from the harmonic vibrations at Γ and the Born charges", "program": "our DFT code", "known_error": "In our tests of r²SCAN on 200 measured infrared and Raman lines of 41 crystals, half of the frequencies were within 1.6% and nine in ten within 7%, soft ones worst, but no intensity was compared with a measurement; none of those tests used our PAW files with 4f in the core."}, "notes": ["By symmetry, the optical modes are 21A, seen in Raman spectra alone; and 22B + 22E, seen in both Raman and infrared spectra.", "Only a few kinds of bond are examined in naming a mode's motion, so it may also stretch others.", "The lines are at their harmonic, transverse frequencies. Stability away from Γ wasn't calculated. Intensities are areas, averaged over directions and for a mole of the formula as it's written. A relative one has the largest as 100, and is null where symmetry forbids the line. Brackets give the direction of the field that is absorbed. Only the main shares of the kinetic energy are given.", "The remaining notes are on the crystal's structure and ground state.", "Er is calculated as trivalent, with its 4f electrons held in the core, so their moment and levels are left out. Its PAW file is pslibrary's, regenerated with an added f projector that was set by agreement with VASP.", "The gap in r²SCAN is usually too narrow, but the 4f levels that are left out, above all Pr's and Tb's, can really lie inside a wide gap, and make the real one narrower still."], "values": {"infrared_active_lines": 44, "strongest_line_cm-1": 936, "its_intensity_km_per_mol": 2845, "total_intensity_km_per_mol": 17299, "highest_polar_longitudinal_frequency_cm-1": 1041, "lines": [{"frequency_cm-1": 88, "symmetry": "B (∥ c)", "relative_intensity": 0, "raman_active": true, "kinetic_energy": "Na 62%, Er 26%"}, {"frequency_cm-1": 89, "symmetry": "E (⊥ c)", "relative_intensity": 0, "raman_active": true, "kinetic_energy": "Er 75%, O 20%"}, {"frequency_cm-1": 102, "symmetry": "B (∥ c)", "relative_intensity": 9, "raman_active": true, "kinetic_energy": "Na 61%, Er 28%"}, {"frequency_cm-1": 104, "symmetry": "A", "relative_intensity": null, "raman_active": true, "kinetic_energy": "Er 74%, O 22%"}, {"frequency_cm-1": 110, "symmetry": "A", "relative_intensity": null, "raman_active": true, "kinetic_energy": "Er 85%"}, {"frequency_cm-1": 112, "symmetry": "E (⊥ c)", "relative_intensity": 0, "raman_active": true, "kinetic_energy": "Na 90%"}, {"frequency_cm-1": 117, "symmetry": "B (∥ c)", "relative_intensity": 5, "raman_active": true, "kinetic_energy": "Na 57%, Er 33%"}, {"frequency_cm-1": 128, "symmetry": "A", "relative_intensity": null, "raman_active": true, "kinetic_energy": "O 50%, Na 28%, Er 20%"}, {"frequency_cm-1": 130, "symmetry": "E (⊥ c)", "relative_intensity": 0, "raman_active": true, "kinetic_energy": "Er 54%, Na 30%"}, {"frequency_cm-1": 151, "symmetry": "B (∥ c)", "relative_intensity": 0, "raman_active": true, "kinetic_energy": "Er 39%, Na 28%, O 24%"}, {"frequency_cm-1": 156, "symmetry": "A", "relative_intensity": null, "raman_active": true, "kinetic_energy": "Er 53%, Na 28%, O 16%"}, {"frequency_cm-1": 157, "symmetry": "A", "relative_intensity": null, "raman_active": true, "kinetic_energy": "Na 40%, Er 33%, O 25%"}, {"frequency_cm-1": 159, "symmetry": "E (⊥ c)", "relative_intensity": 3, "raman_active": true, "kinetic_energy": "Na 46%, O 30%, Er 19%"}, {"frequency_cm-1": 160, "symmetry": "B (∥ c)", "relative_intensity": 1, "raman_active": true, "kinetic_energy": "O 47%, F 20%, Er 20%"}, {"frequency_cm-1": 173, "symmetry": "E (⊥ c)", "relative_intensity": 22, "raman_active": true, "kinetic_energy": "Na 49%, O 22%"}, {"frequency_cm-1": 179, "symmetry": "B (∥ c)", "relative_intensity": 5, "raman_active": true, "kinetic_energy": "O 54%, Na 30%"}, {"frequency_cm-1": 183, "symmetry": "A", "relative_intensity": null, "raman_active": true, "kinetic_energy": "Na 60%, O 29%"}, {"frequency_cm-1": 183, "symmetry": "E (⊥ c)", "relative_intensity": 0, "raman_active": true, "kinetic_energy": "O 53%, Na 27%, Er 17%"}, {"frequency_cm-1": 184, "symmetry": "A", "relative_intensity": null, "raman_active": true, "kinetic_energy": "O 59%, Na 31%"}, {"frequency_cm-1": 196, "symmetry": "B (∥ c)", "relative_intensity": 37, "raman_active": true, "kinetic_energy": "O 64%, Er 23%", "motion": "stretches Er–O"}, {"frequency_cm-1": 202, "symmetry": "E (⊥ c)", "relative_intensity": 17, "raman_active": true, "kinetic_energy": "Na 45%, O 24%, Er 21%"}, {"frequency_cm-1": 215, "symmetry": "E (⊥ c)", "relative_intensity": 7, "raman_active": true, "kinetic_energy": "O 48%, Na 29%"}, {"frequency_cm-1": 221, "symmetry": "A", "relative_intensity": null, "raman_active": true, "kinetic_energy": "O 50%, Na 23%, Si 21%", "motion": "shifts SiO₄ groups"}, {"frequency_cm-1": 223, "symmetry": "B (∥ c)", "relative_intensity": 2, "raman_active": true, "kinetic_energy": "Na 36%, O 35%, Er 26%"}, {"frequency_cm-1": 233, "symmetry": "E (⊥ c)", "relative_intensity": 28, "raman_active": true, "kinetic_energy": "O 56%"}, {"frequency_cm-1": 235, "symmetry": "B (∥ c)", "relative_intensity": 4, "raman_active": true, "kinetic_energy": "O 38%, Na 26%, Si 18%"}, {"frequency_cm-1": 244, "symmetry": "E (⊥ c)", "relative_intensity": 12, "raman_active": true, "kinetic_energy": "Na 49%, O 40%"}, {"frequency_cm-1": 245, "symmetry": "B (∥ c)", "relative_intensity": 0, "raman_active": true, "kinetic_energy": "Na 61%, O 28%"}, {"frequency_cm-1": 248, "symmetry": "A", "relative_intensity": null, "raman_active": true, "kinetic_energy": "O 62%, Na 26%"}, {"frequency_cm-1": 256, "symmetry": "A", "relative_intensity": null, "raman_active": true, "kinetic_energy": "O 62%, Na 18%, Si 16%", "motion": "stretches Er–O"}, {"frequency_cm-1": 275, "symmetry": "E (⊥ c)", "relative_intensity": 40, "raman_active": true, "kinetic_energy": "O 69%", "motion": "stretches Er–O"}, {"frequency_cm-1": 276, "symmetry": "B (∥ c)", "relative_intensity": 11, "raman_active": true, "kinetic_energy": "O 50%, F 37%"}, {"frequency_cm-1": 278, "symmetry": "A", "relative_intensity": null, "raman_active": true, "kinetic_energy": "O 50%, Na 31%, Si 18%", "motion": "shifts SiO₄ groups"}, {"frequency_cm-1": 280, "symmetry": "B (∥ c)", "relative_intensity": 0, "raman_active": true, "kinetic_energy": "O 74%"}, {"frequency_cm-1": 306, "symmetry": "A", "relative_intensity": null, "raman_active": true, "kinetic_energy": "O 80%", "motion": "turns SiO₄ groups"}, {"frequency_cm-1": 310, "symmetry": "E (⊥ c)", "relative_intensity": 2, "raman_active": true, "kinetic_energy": "O 89%", "motion": "turns SiO₄ groups"}, {"frequency_cm-1": 322, "symmetry": "B (∥ c)", "relative_intensity": 0, "raman_active": true, "kinetic_energy": "O 65%, Si 28%", "motion": "shifts SiO₄ groups"}, {"frequency_cm-1": 328, "symmetry": "E (⊥ c)", "relative_intensity": 1, "raman_active": true, "kinetic_energy": "F 60%, O 29%"}, {"frequency_cm-1": 384, "symmetry": "B (∥ c)", "relative_intensity": 0, "raman_active": true, "kinetic_energy": "O 92%", "motion": "bends SiO₄ groups"}, {"frequency_cm-1": 387, "symmetry": "A", "relative_intensity": null, "raman_active": true, "kinetic_energy": "O 97%", "motion": "bends SiO₄ groups"}, {"frequency_cm-1": 394, "symmetry": "E (⊥ c)", "relative_intensity": 0, "raman_active": true, "kinetic_energy": "O 94%", "motion": "bends SiO₄ groups"}, {"frequency_cm-1": 418, "symmetry": "B (∥ c)", "relative_intensity": 0, "raman_active": true, "kinetic_energy": "O 93%", "motion": "bends SiO₄ groups"}, {"frequency_cm-1": 422, "symmetry": "A", "relative_intensity": null, "raman_active": true, "kinetic_energy": "O 98%", "motion": "bends SiO₄ groups"}, {"frequency_cm-1": 445, "symmetry": "E (⊥ c)", "relative_intensity": 0, "raman_active": true, "kinetic_energy": "O 88%", "motion": "bends SiO₄ groups"}, {"frequency_cm-1": 492, "symmetry": "B (∥ c)", "relative_intensity": 5, "raman_active": true, "kinetic_energy": "O 66%, Si 33%", "motion": "bends SiO₄ groups"}, {"frequency_cm-1": 496, "symmetry": "A", "relative_intensity": null, "raman_active": true, "kinetic_energy": "O 72%, Si 27%", "motion": "bends SiO₄ groups"}, {"frequency_cm-1": 508, "symmetry": "E (⊥ c)", "relative_intensity": 49, "raman_active": true, "kinetic_energy": "O 69%, Si 29%", "motion": "bends SiO₄ groups"}, {"frequency_cm-1": 522, "symmetry": "A", "relative_intensity": null, "raman_active": true, "kinetic_energy": "O 73%, Si 26%", "motion": "bends SiO₄ groups"}, {"frequency_cm-1": 525, "symmetry": "B (∥ c)", "relative_intensity": 9, "raman_active": true, "kinetic_energy": "O 67%, Si 31%", "motion": "bends SiO₄ groups"}, {"frequency_cm-1": 540, "symmetry": "E (⊥ c)", "relative_intensity": 14, "raman_active": true, "kinetic_energy": "O 74%, Si 25%", "motion": "bends SiO₄ groups"}, {"frequency_cm-1": 551, "symmetry": "A", "relative_intensity": null, "raman_active": true, "kinetic_energy": "O 75%, Si 24%", "motion": "bends SiO₄ groups"}, {"frequency_cm-1": 571, "symmetry": "E (⊥ c)", "relative_intensity": 0, "raman_active": true, "kinetic_energy": "O 85%", "motion": "bends SiO₄ groups"}, {"frequency_cm-1": 574, "symmetry": "B (∥ c)", "relative_intensity": 2, "raman_active": true, "kinetic_energy": "O 88%", "motion": "bends SiO₄ groups"}, {"frequency_cm-1": 864, "symmetry": "A", "relative_intensity": null, "raman_active": true, "kinetic_energy": "O 89%", "motion": "stretches Si–O"}, {"frequency_cm-1": 867, "symmetry": "B (∥ c)", "relative_intensity": 3, "raman_active": true, "kinetic_energy": "O 92%", "motion": "stretches Si–O"}, {"frequency_cm-1": 875, "symmetry": "E (⊥ c)", "relative_intensity": 21, "raman_active": true, "kinetic_energy": "O 92%", "motion": "stretches Si–O"}, {"frequency_cm-1": 905, "symmetry": "E (⊥ c)", "relative_intensity": 68, "raman_active": true, "kinetic_energy": "O 66%, Si 34%", "motion": "stretches Si–O antisymmetrically"}, {"frequency_cm-1": 913, "symmetry": "A", "relative_intensity": null, "raman_active": true, "kinetic_energy": "O 67%, Si 33%", "motion": "stretches Si–O antisymmetrically"}, {"frequency_cm-1": 916, "symmetry": "B (∥ c)", "relative_intensity": 36, "raman_active": true, "kinetic_energy": "O 61%, Si 39%", "motion": "stretches Si–O antisymmetrically"}, {"frequency_cm-1": 929, "symmetry": "A", "relative_intensity": null, "raman_active": true, "kinetic_energy": "O 58%, Si 42%", "motion": "stretches Si–O antisymmetrically"}, {"frequency_cm-1": 936, "symmetry": "B (∥ c)", "relative_intensity": 100, "raman_active": true, "kinetic_energy": "O 58%, Si 42%", "motion": "stretches Si–O antisymmetrically"}, {"frequency_cm-1": 938, "symmetry": "E (⊥ c)", "relative_intensity": 27, "raman_active": true, "kinetic_energy": "O 58%, Si 42%", "motion": "stretches Si–O antisymmetrically"}, {"frequency_cm-1": 972, "symmetry": "E (⊥ c)", "relative_intensity": 65, "raman_active": true, "kinetic_energy": "O 58%, Si 41%", "motion": "stretches Si–O antisymmetrically"}, {"frequency_cm-1": 980, "symmetry": "B (∥ c)", "relative_intensity": 0, "raman_active": true, "kinetic_energy": "O 61%, Si 39%", "motion": "stretches Si–O antisymmetrically"}, {"frequency_cm-1": 984, "symmetry": "A", "relative_intensity": null, "raman_active": true, "kinetic_energy": "O 58%, Si 42%", "motion": "stretches Si–O antisymmetrically"}]}, "structure": {"cell": {"a": 11.449, "c": 5.369}, "sites": [["Na", "2a", 0, 0, 0], ["Na", "8g", 0.0893, 0.3948, 0.4911], ["Er", "8g", 0.1151, 0.8185, 0.4755], ["Si", "8g", 0.1043, 0.2469, 0.9884], ["O", "8g", 0.0331, 0.2057, 0.7409], ["O", "8g", 0.0489, 0.1852, 0.2339], ["O", "8g", 0.1107, 0.3882, 0.016], ["O", "8g", 0.2038, 0.7623, 0.0709], ["F", "2b", 0, 0, 0.5]], "relaxed_in": "r²SCAN", "starting_structure": "a calculated one from the Materials Project"}, "ground_state": {"method": "r²SCAN", "program": "our DFT code", "energy_above_hull_meV_per_atom": 3, "magnetic_order_without_4f_moments": "none"}, "notes_on_the_results": {"notes": ["The Born charges, as means over directions and each element's atoms, are 1.12 for Na, 3.66 for Er, 2.94 for Si, −1.91 for O and −1.40 for F. A line's dipole needn't follow from the mean Born charges, since their principal values run from 2.30 to 3.37 for Si, from −2.90 to −1.19 for O and from −1.63 to −0.92 for F."]}, "run_times": {"this_property": ["Our DFT code, r²SCAN DFPT Γ-point phonons, permittivity and Born charges with their ground state (30 atoms, 24 k-points): 9.2 min on 16 vCPUs (AMD EPYC)."]}}